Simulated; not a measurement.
{"formula": "TaNb6Ru", "space_group": "I4/mmm", "property": "plasma frequency and Fermi velocity", "method": {"name": "r²SCAN", "program": "The DFT code and BoltzTraP2 26.3.1", "known_error": "In our tests on 28 metals, its plasma frequencies missed the measured ones by 13% in the median and were mostly too high, most of all in the magnets Fe and FeSn, at 1.7 and 2.6 times the measured."}, "notes": ["BoltzTraP2 interpolated the bands from 338 irreducible k-points. The sums over the Fermi surface are at 300 K, without spin–orbit coupling. The plasma frequency is Drude's, unscreened. All electrons are taken to have one mean free path λ, which isn't calculated. Correlations that make electrons heavier are left out."], "values": {"plasma_frequency_eV": 6.05, "rms_fermi_velocity_1e5_m_per_s": 5.48, "resistivity_times_mean_free_path_1e-16_ohm_m2": 7.99, "lowest_plasma_frequency_eV": 4.69, "highest_plasma_frequency_eV": 6.62, "resistivity_times_mean_free_path_along_best_axis_1e-16_ohm_m2": 6.71, "resistivity_times_mean_free_path_along_worst_axis_1e-16_ohm_m2": 13.0}, "structure": {"cell": {"a": 4.606, "c": 13.072}, "sites": [["Ta", "2a", 0, 0, 0], ["Nb", "4e", 0, 0, 0.246], ["Nb", "8g", 0, 0.5, 0.1228], ["Ru", "2b", 0, 0, 0.5]], "relaxed_in": "r²SCAN", "starting_structure": "a calculated one from the Alexandria database"}, "ground_state": {"method": "r²SCAN", "program": "dft", "energy_above_hull_meV_per_atom": 29, "magnetic_order": "none"}, "notes_on_the_results": {"notes": ["The plasma frequency is 6.62 eV in the ab plane and 4.69 along c, with a root mean square of 6.05. On their own k-mesh, these sums have 0.81 states per eV and atom at the Fermi level.", "The resistivity times λ is 6.71 × 10⁻¹⁶ Ω m² in the ab plane and 13.0 along c, with a harmonic mean of 7.99."]}, "run_times": {"this_property": ["r²SCAN single point with band energies, 2 runs (8 atoms, 288 k-points): 11 s (bands at 60 k-points) and 14 s (bands at 153 k-points) on 4 vCPUs (AMD EPYC).", "r²SCAN single point with band energies, 3 runs (8 atoms, 288 k-points): from 10 s (bands at 338 k-points) to 11 s (bands at 320 k-points) on 16 vCPUs (AMD EPYC), summing to 32 s.", "BoltzTraP2, band interpolation and Boltzmann transport, 3 runs (8 atoms, 9 bands): from 9 s (153 irreducible k-points) to 12 s (338 irreducible k-points) on 4 vCPUs (Intel Xeon), summing to 31 s.", "Together these used 12 vCPU-minutes."]}}